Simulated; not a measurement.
{"material": "amorphous SiO₂/largely crystalline HfO₂ with an oxide layer of 75% Sc and 25% Al", "family": "dipole layers between amorphous silica and largely crystalline hafnia", "design": {"dopant": "Sc", "codopant": "Al", "share": 25}, "added_cations_1e14_per_cm2": {"Al": 1.81, "Sc": 5.44}, "method": "Learned potentials made this structure. NEP89 quenched the two films, and PET-MAD relaxed them, and then, with every mass set to 25 u, melted the middle of the stack at 5000 K, held it at 3200 K for 4.5 ps, cooled it to 1400 K in 9 ps and then to 100 K, and relaxed it. r²SCAN at 500 eV (PAW, Γ point, dipole correction) then relaxed it for up to 12 steps, towards 0.12 eV/Å. Atoms tagged 0 stayed where the potentials put them, and those tagged 2 moved as one body. The undoped stacks' and crystalline oxides' values were calculated beforehand in the DFT code, with the same PAW files. A threshold shift is the vacuum step of a blank, which is the same stack with a layer of HfO₂, less this stack's.", "check_against_measurements": "This method missed its check: for six elements, differences between mean shifts were 0.32 V off, where 0.25 was allowed and predicting no change gives 0.44. That supports a large change's direction, and not its size. The other quantities are unchecked. Measured with Al alone, in other stacks: +40 mV for each 10¹⁴/cm² (Suarez-Segovia et al., IEEE Electron Device Letters), and +0.12 V for 0.56 nm of its oxide (Zheng et al., IEEE Transactions on Electron Devices, 2022). Measured with Sc alone, in other stacks: −0.05 V for a whole film of its oxide, with fixed charge taken out (Adachi et al., ECS Transactions 11(4), 157, 2007).", "limits": "There is no silicon channel, gate metal or fixed charge, and the layer was put at the interface by hand. The potentials have no explicit long-range electrostatics. PET-MAD's energies favour large dipoles more than r²SCAN's do, so it probably exaggerates differences between layers. The slab's free faces can set its gap. The melt's height is fixed by an assumed volume for each oxide, which the added thickness mostly repeats.", "note": "This is one small glass. Its step scatters from glass to glass by 0.6 to 1.2 V, depending on the layer, so only the mean of many is a prediction. A state's shares are as the DFT code divides it among the atoms, and another division would give other shares.", "zero_of_the_shifts": "The blank only adds HfO₂ to HfO₂, which should shift nothing, yet its vacuum step lies 0.26 ± 0.05 V from that of the stack with no layer, for an unknown cause. So the zero of these shifts is unsure by about that much, and those from the blank were mostly more negative than the measured ones. This layer's mean shift is negative from the blank and positive from the stack with no layer, so the calculation doesn't show which way it moves a threshold.", "threshold_shift_of_all_cells_V": {"mean": -0.063, "standard_error": 0.067, "cells": 127, "mean_from_the_stack_with_no_layer": 0.198}, "r2SCAN": {"vacuum_step_hafnia_less_silica_eV": -2.217, "slab_gap_eV": 3.405, "highest_filled_state_shares": {"Si": 0.02, "O": 0.95, "Hf": 0.0, "Sc": 0.02, "Al": 0.0}, "lowest_empty_state_shares": {"Si": 0.0, "O": 0.4, "Hf": 0.53, "Sc": 0.06, "Al": 0.0}, "threshold_shift_V": 0.376, "largest_force_left_eV_per_angstrom": 0.094, "dopants": {"Al": {"effective_coordination_number": 3.95, "oxygen_bond_angstrom": 1.786, "share_of_its_oxygens_on_Si": 0.43, "share_of_its_oxygens_on_Hf": 0.43}, "Sc": {"effective_coordination_number": 4.8, "oxygen_bond_angstrom": 2.089, "share_of_its_oxygens_on_Si": 0.37, "share_of_its_oxygens_on_Hf": 0.74}}, "Si_O_Si_bridges": 40, "oxygens_on_one_Si": 16, "O_O_bonds": 0}, "structure_from_the_learned_potentials": {"cell_angstrom": [10.5, 10.5, 29.0], "elements": "Si O O O O Si Si O O O Si O Si O O Si Si O Si Si O O O O O O O Si O O Si O O O O O O O Si O Si Si O O Si O Si O O O O Si O O O O Si O O O Si O O Si O O Si O O Si Si Si O O O O Hf O O Hf Hf O O O O O Hf O O O O O Hf O O O Hf O O O O O O Hf O O Hf Hf Hf O O O O O Hf O O Hf Hf Hf O O Hf O O Hf O O O O Hf Hf O O Hf O Hf O Hf Hf O Hf Hf O O O O O O Sc Sc Al O O Sc O Sc Sc Sc O O Al O O", "tags": "11111010010010001101010101001101001111001001101010010010000111100101101111211121121112111212112221221111212212122111111222222121212211222212222211111111111111111111", "positions_angstrom": [[8.24, 4.779, 15.009], [3.812, 6.347, 15.893], [2.875, 8.788, 10.789], [4.918, 0.498, 11.604], [6.376, 2.17, 12.945], [1.683, 9.349, 6.076], [9.215, 6.831, 9.776], [3.358, 4.165, 8.671], [4.925, 0.256, 5.833], [8.582, 8.092, 10.543], [9.61, 0.079, 6.26], [5.833, 0.377, 8.3], [3.654, 1.499, 11.554], [0.012, 7.313, 8.952], [5.95, 8.423, 5.504], [5.747, 9.278, 8.57], [7.901, 2.405, 10.136], [3.821, 2.642, 12.675], [7.364, 8.308, 6.348], [5.347, 2.065, 16.173], [2.105, 6.207, 7.919], [0.543, 4.299, 12.999], [8.967, 1.576, 6.082], [6.981, 9.951, 12.763], [4.511, 8.769, 7.624], [5.425, 8.667, 10.048], [7.072, 8.589, 7.931], [4.584, 9.181, 6.03], [7.394, 0.966, 10.742], [2.36, 0.657, 11.974], [1.116, 0.447, 8.381], [5.109, 3.172, 14.996], [8.209, 4.13, 6.772], [3.106, 8.949, 5.352], [7.625, 4.628, 13.554], [1.055, 2.138, 15.352], [6.773, 3.55, 10.402], [3.941, 1.225, 16.154], [8.014, 2.541, 7.004], [8.266, 6.064, 8.672], [5.61, 6.276, 12.81], [0.682, 6.831, 7.547], [0.907, 7.991, 6.469], [0.782, 9.266, 12.38], [6.448, 0.794, 12.036], [1.533, 2.036, 8.366], [0.461, 7.986, 13.306], [8.243, 2.182, 8.576], [1.654, 5.115, 10.486], [2.145, 10.183, 7.388], [6.48, 2.259, 6.596], [1.759, 9.861, 11.245], [10.131, 0.107, 7.817], [10.202, 5.732, 6.891], [5.344, 2.92, 17.646], [7.892, 6.78, 6.179], [8.597, 5.654, 7.123], [3.987, 2.076, 7.406], [8.492, 9.428, 5.94], [9.679, 5.746, 10.998], [5.171, 3.21, 13.38], [3.808, 6.521, 9.783], [9.128, 2.975, 11.019], [5.31, 1.259, 7.037], [0.48, 10.253, 5.382], [3.516, 1.999, 10.036], [3.064, 2.584, 8.604], [1.066, 10.351, 9.877], [6.849, 6.417, 11.73], [2.675, 5.5, 9.239], [4.146, 7.816, 10.682], [0.665, 5.349, 11.776], [9.296, 8.034, 13.411], [9.016, 2.92, 17.761], [2.005, 9.377, 21.834], [8.954, 0.246, 17.992], [9.099, 8.142, 15.667], [2.062, 8.228, 17.817], [9.004, 9.377, 21.832], [3.721, 9.437, 18.346], [1.974, 6.963, 19.585], [3.755, 9.051, 23.646], [3.734, 8.086, 19.854], [0.302, 2.825, 19.534], [0.292, 0.324, 19.947], [2.001, 1.405, 21.632], [0.275, 4.294, 18.067], [0.303, 5.527, 19.899], [3.783, 5.529, 19.993], [5.504, 4.126, 21.832], [3.799, 2.812, 19.752], [9.005, 4.129, 21.836], [5.542, 6.935, 19.529], [5.185, 8.108, 17.809], [3.754, 1.358, 23.587], [0.253, 6.61, 23.597], [3.756, 10.49, 22.116], [7.329, 8.024, 19.397], [7.254, 6.609, 23.592], [2.005, 4.129, 21.831], [0.29, 8.105, 19.821], [7.246, 0.316, 19.994], [3.633, 0.257, 19.95], [5.548, 1.563, 19.537], [0.257, 3.799, 23.646], [7.262, 5.535, 19.936], [5.504, 7.905, 23.222], [0.253, 10.492, 22.117], [7.338, 4.318, 18.183], [7.253, 3.8, 23.648], [7.191, 2.798, 19.551], [0.253, 9.053, 23.645], [9.002, 1.406, 21.636], [7.07, 4.848, 16.186], [3.784, 4.288, 18.382], [9.594, 8.019, 17.637], [0.865, 4.82, 16.049], [8.971, 1.604, 19.477], [9.098, 6.933, 19.468], [9.004, 7.906, 23.223], [9.005, 6.657, 21.638], [3.756, 6.609, 23.594], [5.504, 2.654, 23.222], [5.502, 1.404, 21.636], [0.254, 1.359, 23.589], [1.981, 1.665, 19.532], [7.252, 9.05, 23.647], [5.504, 5.487, 18.071], [5.502, 6.652, 21.639], [9.395, 10.121, 15.504], [9.004, 2.654, 23.222], [2.003, 7.906, 23.226], [1.956, 0.399, 17.808], [9.058, 6.146, 15.233], [0.255, 5.244, 22.123], [5.505, 9.376, 21.83], [3.755, 5.243, 22.121], [7.255, 1.358, 23.593], [7.684, 8.196, 12.278], [7.255, 5.241, 22.12], [2.003, 6.657, 21.641], [2.004, 2.654, 23.218], [7.256, 10.492, 22.119], [3.754, 3.8, 23.646], [6.185, 7.062, 14.103], [7.231, 8.292, 16.315], [4.489, 7.285, 12.169], [2.213, 2.978, 17.76], [9.055, 5.434, 18.084], [5.742, 6.742, 16.093], [1.963, 6.603, 16.176], [0.431, 3.676, 14.713], [6.813, 1.385, 16.081], [2.089, 5.549, 18.092], [7.993, 4.477, 11.646], [5.084, 4.767, 12.925], [0.281, 9.519, 18.31], [8.828, 1.402, 16.063], [7.103, 9.475, 17.986], [1.086, 6.751, 12.478], [0.862, 7.887, 14.882], [2.272, 1.67, 16.475], [9.195, 3.409, 15.138], [5.423, 0.132, 18.14]]}, "structure_after_r2SCAN": {"cell_angstrom": [10.5, 10.5, 29.0], "elements": "Si O O O O Si Si O O O Si O Si O O Si Si O Si Si O O O O O O O Si O O Si O O O O O O O Si O Si Si O O Si O Si O O O O Si O O O O Si O O O Si O O Si O O Si O O Si Si Si O O O O Hf O O Hf Hf O O O O O Hf O O O O O Hf O O O Hf O O O O O O Hf O O Hf Hf Hf O O O O O Hf O O Hf Hf Hf O O Hf O O Hf O O O O Hf Hf O O Hf O Hf O Hf Hf O Hf Hf O O O O O O Sc Sc Al O O Sc O Sc Sc Sc O O Al O O", "tags": "11111010010010001101010101001101001111001001101010010010000111100101101111211121121112111212112221221111212212122111111222222121212211222212222211111111111111111111", "positions_angstrom": [[8.385, 4.908, 14.778], [4.019, 6.443, 15.662], [2.89, 8.859, 10.712], [4.97, 0.524, 11.618], [6.453, 2.223, 12.895], [1.683, 9.349, 6.076], [9.191, 6.892, 9.747], [3.358, 4.165, 8.671], [4.925, 0.256, 5.833], [8.56, 8.153, 10.502], [9.61, 0.079, 6.26], [5.833, 0.377, 8.3], [3.714, 1.528, 11.536], [0.012, 7.313, 8.952], [5.95, 8.423, 5.504], [5.747, 9.278, 8.57], [7.871, 2.4, 10.111], [3.896, 2.698, 12.631], [7.364, 8.308, 6.348], [5.556, 2.195, 16.01], [2.105, 6.207, 7.919], [0.627, 4.333, 12.87], [8.967, 1.576, 6.082], [7.025, 9.996, 12.798], [4.511, 8.769, 7.624], [5.434, 8.68, 10.055], [7.072, 8.589, 7.931], [4.584, 9.181, 6.03], [7.451, 0.953, 10.745], [2.421, 0.704, 11.987], [1.116, 0.447, 8.381], [5.253, 3.336, 14.885], [8.209, 4.13, 6.772], [3.106, 8.949, 5.352], [7.689, 4.751, 13.366], [1.138, 2.244, 15.241], [6.668, 3.477, 10.328], [4.151, 1.336, 15.979], [8.014, 2.541, 7.004], [8.266, 6.064, 8.672], [5.628, 6.348, 12.648], [0.682, 6.831, 7.547], [0.907, 7.991, 6.469], [0.822, 9.349, 12.317], [6.501, 0.817, 12.034], [1.533, 2.036, 8.366], [0.501, 8.031, 13.142], [8.243, 2.182, 8.576], [1.607, 5.088, 10.401], [2.145, 10.183, 7.388], [6.48, 2.259, 6.596], [1.807, 9.942, 11.21], [10.131, 0.107, 7.817], [10.202, 5.732, 6.891], [5.555, 3.086, 17.449], [7.892, 6.78, 6.179], [8.597, 5.654, 7.123], [3.987, 2.076, 7.406], [8.492, 9.428, 5.94], [9.644, 5.799, 10.958], [5.261, 3.292, 13.273], [3.794, 6.523, 9.813], [9.069, 3.081, 10.948], [5.31, 1.259, 7.037], [0.48, 10.253, 5.382], [3.553, 1.984, 10.016], [3.064, 2.584, 8.604], [1.053, 10.413, 9.886], [6.781, 6.487, 11.495], [2.675, 5.5, 9.239], [4.13, 7.853, 10.655], [0.638, 5.385, 11.666], [9.347, 8.107, 13.251], [9.251, 3.155, 17.542], [2.248, 9.69, 21.567], [9.218, 0.481, 17.742], [9.287, 8.257, 15.462], [2.284, 8.44, 17.543], [9.247, 9.69, 21.565], [3.942, 9.687, 18.074], [2.208, 7.226, 19.311], [3.999, 9.364, 23.379], [3.961, 8.383, 19.603], [0.563, 3.094, 19.295], [0.53, 0.598, 19.693], [2.244, 1.717, 21.365], [0.486, 4.525, 17.834], [0.534, 5.81, 19.644], [4.01, 5.822, 19.715], [5.748, 4.438, 21.565], [4.032, 3.109, 19.526], [9.248, 4.442, 21.568], [5.762, 7.206, 19.257], [5.349, 8.307, 17.514], [3.997, 1.671, 23.319], [0.497, 6.923, 23.33], [3.999, 10.803, 21.849], [7.54, 8.292, 19.104], [7.498, 6.922, 23.325], [2.249, 4.442, 21.564], [0.53, 8.378, 19.587], [7.503, 0.591, 19.729], [3.873, 0.544, 19.68], [5.787, 1.813, 19.282], [0.5, 4.112, 23.378], [7.497, 5.822, 19.686], [5.747, 8.218, 22.955], [0.497, 10.805, 21.85], [7.588, 4.557, 17.962], [7.496, 4.112, 23.38], [7.422, 3.06, 19.326], [0.497, 9.366, 23.378], [9.245, 1.718, 21.368], [7.25, 5.004, 15.978], [4.014, 4.534, 18.121], [9.811, 8.239, 17.424], [1.053, 4.953, 15.831], [9.215, 1.854, 19.217], [9.326, 7.197, 19.213], [9.247, 8.218, 22.956], [9.249, 6.969, 21.371], [3.999, 6.922, 23.327], [5.747, 2.966, 22.955], [5.745, 1.717, 21.369], [0.497, 1.672, 23.322], [2.234, 1.927, 19.277], [7.496, 9.363, 23.38], [5.744, 5.708, 17.836], [5.745, 6.965, 21.372], [9.526, 10.239, 15.273], [9.248, 2.967, 22.954], [2.247, 8.219, 22.959], [2.168, 0.604, 17.586], [9.23, 6.252, 15.005], [0.498, 5.557, 21.856], [5.749, 9.688, 21.563], [3.999, 5.556, 21.854], [7.498, 1.671, 23.326], [7.654, 8.237, 12.238], [7.498, 5.554, 21.853], [2.246, 6.969, 21.374], [2.248, 2.967, 22.951], [7.499, 10.805, 21.852], [3.998, 4.113, 23.379], [6.354, 7.179, 13.858], [7.424, 8.403, 16.092], [4.442, 7.354, 12.165], [2.484, 3.182, 17.491], [9.283, 5.676, 17.844], [5.933, 6.898, 15.896], [2.17, 6.744, 15.932], [0.557, 3.783, 14.552], [7.025, 1.519, 15.921], [2.302, 5.766, 17.846], [7.879, 4.582, 11.426], [5.133, 4.839, 12.799], [0.509, 9.753, 18.069], [9.075, 1.552, 15.82], [7.347, 9.724, 17.673], [1.104, 6.801, 12.312], [0.961, 7.967, 14.703], [2.477, 1.837, 16.251], [9.321, 3.538, 14.925], [5.671, 0.327, 17.928]]}, "run_times": ["melt and quench of 2 cells with the learned potential PET-MAD, 64 runs (164 atoms): 2,057 to 5,938 s each on 4 vCPUs (AMD EPYC, Intel Xeon).", "r²SCAN relaxation, 128 runs (164 atoms): 103 to 852 s each on 16 vCPUs (AMD EPYC, Intel Xeon).", "HSE06 single point, 4 runs (164 atoms): 403 to 654 s each on 16 vCPUs (AMD EPYC)."]}